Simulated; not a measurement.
{"formula": "C5H9N3", "space_group": "P2_12_12_1", "property": "spin–orbit splittings at the band edges", "method": {"name": "r²SCAN with spin–orbit coupling", "program": "dft", "known_error": "In our tests on 11 semiconductors with no atom heavier than tellurium, r²SCAN's split-off energies were typically 5% under the measured ones (in Carrier and Wei, arXiv:cond-mat/0403409), while its gaps are usually too narrow, and its spin splittings have had only one test against measurement (Sakano et al., arXiv:1205.3005)."}, "notes": ["The bands, and so the gap, were made self-consistent with spin–orbit coupling, with no atom moved.", "Coordinates of k are in the reciprocal axes of the conventional cell.", "The remaining notes are on the crystal's structure and ground state.", "In a crystal of molecules, the gap in r²SCAN+rVV10 was typically 35 to 45% narrower than by G₀W₀ in our tests."], "caution": "The crystal's structure or ground state is in some doubt; see the notes after the results.", "values": {"r²SCAN_gap_without_the_coupling_eV": 4.22, "r²SCAN_gap_with_the_coupling_eV": 4.22, "valence_top_at": "Γ", "conduction_bottom_at": "near k = (0.42, 0, 0.42)", "valence_spin_splitting_meV": 0, "valence_spin_splitting_coefficient_α_eV_Å": "under 0.05", "conduction_spin_splitting_meV": 0}, "structure": {"cell": {"a": 5.705, "b": 8.382, "c": 11.3}, "sites": [["C", "4a", 0.0005, 0.4349, 0.0734], ["C", "4a", 0.1298, 0.9761, 0.6366], ["C", "4a", 0.1787, 0.812, 0.4013], ["C", "4a", 0.1946, 0.4114, 0.5801], ["C", "4a", 0.2188, 0.6006, 0.9666], ["H", "4a", 0.0915, 0.0646, 0.7041], ["H", "4a", 0.0405, 0.3546, 0.6163], ["H", "4a", 0.0656, 0.249, 0.3844], ["H", "4a", 0.1507, 0.7621, 0.3133], ["H", "4a", 0.1014, 0.8573, 0.6737], ["H", "4a", 0.1431, 0.1396, 0.9061], ["H", "4a", 0.1671, 0.7147, 0.4655], ["H", "4a", 0.1869, 0.0127, 0.1102], ["H", "4a", 0.2002, 0.3772, 0.2919], ["N", "4a", 0.0213, 0.505, 0.9643], ["N", "4a", 0.1673, 0.4846, 0.145], ["N", "4a", 0.2147, 0.3115, 0.369]], "relaxed_in": "r²SCAN+rVV10", "starting_structure": "a measured one from the Crystallography Open Database"}, "ground_state": {"method": "r²SCAN+rVV10", "program": "dft", "energy_above_hull_meV_per_atom": 137, "magnetic_order": "none"}, "notes_on_the_results": {"notes": ["Without the coupling, neither edge is a threefold level that lies clear of the other bands, so no split-off energy is given.", "Spins at the valence edge: the band's two branches lie within 1 meV of each other. Near Γ they have no splitting that is linear in k, or one with a coefficient under 0.05 eV Å.", "Spins at the conduction edge: the band's two branches lie within 1 meV of each other. The edge lies 0.103 Å⁻¹ from the zone-boundary point k = (0.5, 0, 0.5), where time reversal makes them meet, and 3.0 meV lower than the band there. That is more than the splitting, so the edge has been moved by something else, and no linear coefficient describes it.", "The remaining notes are on the crystal's structure and ground state.", "Its volume ends 6% smaller than in the measured structure from which it began. The calculation leaves out thermal and zero-point expansion.", "Learned potentials relaxed some other structures of this formula and put them higher, and DFT didn't calculate them, so one may still be lower."]}, "run_times": {"this_property": ["r²SCAN single point, 2 runs (68 atoms): 34 s (16 k-points) and 81 s (80 k-points) on 4 vCPUs (Intel Xeon).", "r²SCAN single point with band energies, 2 runs (68 atoms, 16 k-points): 3 s (bands at 24 k-points) and 4 s (bands at 43 k-points) on one H100 GPU.", "r²SCAN single point with band energies (68 atoms, 16 k-points, bands at 12 k-points): 42 s on 4 vCPUs (AMD EPYC).", "r²SCAN+SOC single point with band energies (68 atoms, 16 k-points, with a search for the band edges over many further k-points): 77 s on 16 vCPUs (AMD EPYC).", "Together these used 31 vCPU-minutes and 7 s of an H100."]}}